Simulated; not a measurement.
{"formula": "Au6GaSn", "space_group": "R-3", "property": "optical response and colour of a metal", "method": {"name": "r²SCAN", "program": "dft", "known_error": "In our tests on 21 metals, its reflectance near 633 nm missed the measured one by 4 percentage points in the median, but by 19 to 28 in copper, TiN and AuAl₂, and in an earlier test by 38 in VN."}, "notes": ["The spectrum is that of independent particles, without local fields or spin–orbit coupling. The free electrons' damping isn't calculated, but taken as 0.1 eV. The transitions between bands are smeared by 0.1 eV, and their lifetimes, which would smooth peaks and dips, are left out.", "A reflectance is a flat surface's at normal incidence, and the colour is that of its mirror reflection in daylight. They and ε are means over polarisations. The film is free-standing and has that mean ε, and the sunlight is AM1.5G. The sphere is far smaller than the wavelength, and a value for a range is a mean over photon energy.", "r²SCAN puts the filled d bands of Au too high, so any transitions from them begin too low, in a true metal by some tenths of an eV.", "The lowest plasmon is taken as the first energy at which ε₁ rises through zero with an ε₂ under 2, or under 5 if that zero is sharp. The strongest peak of energy loss can lie far higher. Over 8 eV ε₁ often grazes zero, so the plasmon can be many eV wide, and another zero could have counted. Its energy hasn't been tested against measurement."], "structure": {"cell": {"a": 7.54, "c": 9.104}, "sites": [["Au", "18f", 0.0342, 0.2456, 0.2123], ["Ga", "3a", 0, 0, 0], ["Sn", "3b", 0, 0, 0.5]], "relaxed_in": "r²SCAN", "starting_structure": "a calculated one from the Alexandria database"}, "values": {"unscreened_plasma_energy_of_free_electrons_eV": 5.75, "polarisation_of_plasmon_and_onset": "none, as they are those of the mean ε", "lowest_plasmon_eV": 11.18, "interband_onset_eV": null, "reflectance_percent": {"450 nm": 69, "550 nm": 70, "633 nm": 69, "650 nm": 69}, "permittivity_at_633_nm": {"ε1": -14, "ε2": 23}, "interband_ε2": {"0.5 eV": 80, "0.75 eV": 68, "1 eV": 50, "1.25 eV": 38, "1.5 eV": 31, "2 eV": 22, "3 eV": 8.5, "5 eV": 4.8}, "plasmonic_quality_−ε1/ε2_at_633_nm": 0.59, "colour_CIELAB": {"L*": 87, "a*": -1, "b*": 1, "C*": 2}, "sunlight_absorbed_by_an_opaque_piece_percent": 28, "daylight_through_a_10_nm_film_percent": 19, "width_of_hyperbolic_range_eV": 0.0, "absorption_of_a_small_sphere_in_water_um2_per_um3": {"400 to 700 nm": 15, "700 to 1350 nm": 3.4}, "mean_interband_ε2_from_800_to_2500_nm": 52}, "ground_state": {"method": "r²SCAN", "program": "dft", "energy_above_hull_meV_per_atom": 70, "magnetic_order": "none"}, "notes_on_the_results": {"notes": ["The free electrons' plasma energy is 5.75 eV (5.8 across c and 5.7 along c). With the transitions between bands, the lowest plasmon lies at 11.18 eV, where the mean ε₁ rises through zero and ε₂, with the free electrons' part, is 1.9.", "The mean ε₂ of the transitions between bands is already over 1 at 0.3 eV, the lowest energy that is looked at, so no onset is given. A clear window, in which it stays under 1 just above the plasmon, is looked for only where the plasmon lies under 5 eV.", "At 633 nm, depending on the polarisation, it reflects 72% across c and 63% along c, a contrast of 9 points.", "The absorption of a small sphere of it in water has no strong, clear peak between 0.5 and 5 eV, but rises to 89 μm² per μm³ by 5 eV. The sphere's plasmon needs ε₁ near −3.5 and a small ε₂.", "From 5.64 eV to 5.95 eV, ε₁ is negative for one polarisation and positive for another, and that is the widest of several such stretches. But to count as hyperbolic it has to be larger in size than ε₂ in both, and no such range is 0.05 eV wide. Within that stretch it comes nearest at 5.80 eV, where ε is −0.48 + 5.0i across c and 0.14 + 4.8i along c.", "The remaining notes are on the crystal's structure and ground state.", "The crystal's relaxation began in space group P-1 with 8 atoms in the primitive cell, and ended within 0.03 Å of the higher symmetry of space group R-3."]}, "run_times": {"this_property": ["r²SCAN single point with independent-particle optics (8 atoms, 384 k-points, 116 bands, k·p interpolation between the k-points): 63 s on 16 vCPUs (AMD EPYC)."]}}